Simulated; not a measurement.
{"formula": "Pt5Cu2Sn", "space_group": "Pbam", "property": "Bader charges", "method": {"name": "r²SCAN, with Bader's analysis of the density", "program": "our DFT code", "known_error": "In our tests on over 100 crystals, our DFT code's and VASP's mean charges of an element differed by 0.01 e in the median, and by about 0.3 e at most, in perchlorates, where our DFT code's match a calculation with all the electrons."}, "notes": ["Sites are numbered by element in the order of the structure's list, and are given only where an element's atoms differ by 0.05 e or more.", "A Bader charge is not an oxidation state: in a salt it's usually smaller, and in an alloy it also counts how the atoms share the space.", "Our own script averages the atoms' charges, and gives any maximum of the density on a bond between two like atoms of a non-metal or metalloid to those atoms.", "Electrons between the atoms, as in an electride, count as an atom's unless the density has a maximum there.", "The values leave out spin–orbit coupling."], "values": {"mean_charges_e": {"Pt": -0.4, "Cu": 0.43, "Sn": 1.12}, "charges_of_unlike_sites_e": {"Pt1": -0.41, "Pt2": -0.34, "Pt3": -0.44}, "mean_basin_volumes_Å3": {"Pt": 17.1, "Cu": 10.4, "Sn": 13.6}}, "structure": {"cell": {"a": 5.52, "b": 10.916, "c": 3.981}, "sites": [["Pt", "2a", 0, 0, 0], ["Pt", "4g", 0.0239, 0.2543, 0], ["Pt", "4h", 0.2374, 0.6195, 0.5], ["Cu", "4h", 0.2206, 0.8653, 0.5], ["Sn", "2c", 0, 0.5, 0]], "relaxed_in": "r²SCAN", "starting_structure": "a calculated one from the Alexandria database"}, "ground_state": {"method": "r²SCAN", "program": "our DFT code", "energy_above_hull_meV_per_atom": 30, "magnetic_order": "none"}, "run_times": {"this_property": ["Our DFT code, r²SCAN single point with Bader charges (16 atoms, 378 k-points): 28 s on 16 vCPUs (Intel Xeon)."]}}